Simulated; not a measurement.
{"title": "A matched pair for the selective deposition of Mo: MoO₂Cl₂, with no inhibitor, on NH-covered TiN and on HfO₂", "precursor": "MoO₂Cl₂ [dichlorodioxomolybdenum]", "co-reactant": "H₂ [hydrogen]", "series": ["Selective deposition: MoO₂Cl₂ [dichlorodioxomolybdenum], with no inhibitor, on two surfaces. The first is each member in turn, and the second is amorphous HfO₂ with 6.7 OH per nm²"], "method": "Plane-wave PAW DFT, on periodic slabs. Learned potentials quenched any glass and proposed the poses and paths, and r²SCAN+rVV10 refined the lowest, so it gives the structures, bond lengths and charges. The other functionals' energies are single points on those structures, with hybrids only where the slab has a gap. A lower pose or path may exist, and only a few sorts of first reaction were searched.", "known_errors": "Such calculations failed our test of whether they predict a measured selectivity. A kinetic rule, which we fixed beforehand, turned their energies into a call of growth on one surface, on the other, or with no selectivity. It was right for 22 of 50 published cases (44%), where always saying “no selectivity” is right for 25. Of the 25 selective cases it got 6 and had 3 backwards, and it called 9 of the other 25 selective. Where all the functionals agreed it was right for 19 of 38. On 24 further cases it got 11, as does that same guess. This tests the slabs, the energies and that rule together, and says nothing of any one energy's accuracy. The simpler comparisons of rates that are given here weren't tested themselves, and neither they nor the methods' agreement should be read as a forecast of whether or where a film grows. Each surface is one small, ideal patch, which is taken to stay as it is. A rate is that of the most reactive site that was found, however scarce, so a face with few such sites can seem as reactive as one with many. Steps, grain boundaries, dirt, later reactions, the precursor's decomposition in the gas and the growth of nuclei are left out, so a ratio of first steps' rates isn't a film's selectivity. This method's transition states missed our check against measurements: r²SCAN+rVV10 put 18 of 19, mostly of small molecules on silicon and metals, lower against the gas than experiments do, and was off by 0.38 eV on average (76% of their mean size, or 3.7 decades in a rate at 250 °C), and rev-vdW-DF2 by 0.30 eV (59%). A second check judged r²SCAN+rVV10's mean errors by pass marks that we fixed beforehand. Its measurements are mostly of small molecules, and its desorptions mostly of weakly bound ones, near 200 K. The 55 free-energy barriers to desorption from metals were 22% off, mostly too high, which passes, but is no better than guessing one value for all (rev-vdW-DF2 was 30% off, mostly too low, and misses). Without Au and Ag r²SCAN+rVV10's error is 32%, which would miss. The 31 on bare oxides and graphite were 18% off, which passes (rev-vdW-DF2 was 29% off, and misses). The 20 prefactors of desorption were 1.5 decades off, mostly too high, which only just passes, but is no better than guessing one value for all. The 16 free-energy barriers to a first reaction on metals were 26% off, mostly too low, which misses (rev-vdW-DF2 was 26% off, mostly too low, and misses). The 14 free-energy barriers to a layer's decomposition on metals were 51% off, mostly too high, which misses, and is no better than guessing one value for all (rev-vdW-DF2 was 50% off, and misses). The worst was four times too high, in a perfect layer that left its fragments no free site, and 3 more layers gave no value. The 10 chances that a precursor reacts at a collision were 4.2 decades off, too high in 8, which misses, and is no better than guessing one value for all (rev-vdW-DF2 was 4.0 decades off, too high in 8, and misses). About half of those references are our estimates from the dose that saturates a face, whereas the calculation is for its best site. The 12 chances that H₂ or CH₄ reacts at a collision with a metal were 1.6 decades off, too high in 12, which passes (rev-vdW-DF2 was 1.0 decades off, too high in 10, and passes). The 43 full layers' densities were 27% off, which misses. On metals the outcome was right for 42 of 43 molecules that react on heating, and 18 of 27 that leave whole, which misses. Another 5 of its slowest cases hadn't ended. No rate was checked for a precursor of Mo, Ru or Hf, on a native oxide, or for any precursor on a layer.", "definitions": "Energies are electronic ones, in eV, with no zero-point term. A binding energy, a top and a reaction energy count from the surface and the molecule apart, and are negative where they lie lower. A reaction's top is its highest saddle, or what stands in for one, and its products may lie higher still. Its barrier is that top above the whole molecule's bound state, as it's given. No barrier was searched between that state and the gas or a path's start, so the desorption barrier is taken as the binding's size. A reaction's values are those of the site where its path was followed, and its product may lie lower at another. A table of the fastest reaction's rates takes each method's own fastest at each temperature. A star marks what is bound to the surface, and ·H a molecule or ligand that has taken up a hydrogen.", "rates": {"about": "Rates are by transition-state theory, from each named method's energies on r²SCAN+rVV10's structures, with a value for each temperature. The spread is the range of the methods' logarithms. rev-vdW-DF2 and optB88-vdW are close kin, so their agreement shows little. Gases are ideal, with their translation, rigid rotation, symmetry number and spin. Calculated vibrations are r²SCAN+rVV10's harmonic ones, of the whole molecule and of the surface's light atoms that it engages. A small imaginary one counts as real, and any under 50 cm⁻¹ is raised to that. Estimated vibrations come from a rule of ours, which turns a gas's rigid motions into soft vibrations and is fitted to calculated ones, so their prefactors are only typical ones. On 919 calculated states, most of them outside that fit, it misses the free energy's thermal part by 12% on average (about 13-fold in a rate at 280 °C), and by far more with bulky ligands, so it's shifted to match a like calculated state where there is one. Where H₂ meets a precursor's fragment, the estimate for a top or an added product is instead the median of the like calculated ones, which misses those by 7% on average. Every site is taken to cover 0.2 nm², to match the calculated one, to ignore its neighbours and to trap each molecule that strikes it while it's empty. Desorption follows from that by detailed balance. “At once” marks a constant over kT/h, about 10¹³ s⁻¹, where this theory fails and no spread is given. A reaction's rate is how fast an unreacted site is converted for good, if that were its only reaction. A product can fall back until its by-product leaves, or until a further step uses it up, which is assumed to take a second. Only the time that a site spends unreacted is counted, so a rate can exceed that step's. The rate includes the wait for a molecule, so it can't exceed the collisions, and methods that all reach that limit may still differ on the barrier. Tunnelling, other conformers and a weakly bound molecule's free gliding are left out, so the spread isn't the whole error. These are single steps on an ideal face, and not rates of growth.", "celsius": [250, 400, 550], "pressures_Pa": {"precursor": 10, "co-reactant": 100}}, "surfaces": {"NH-covered TiN": {"is": "TiN(111), with a full layer of NH in the places of the next N", "note": "The full, ordered layer is an idealised ending.", "work_function_eV": {"r²SCAN+rVV10": 2.49}}, "HfO₂": {"is": "amorphous HfO₂ with 6.7 OH per nm²", "note": "This is one patch of 1.2 nm² of one glass, whose sites differ from each other and from other patches'.", "slab's_band_edges_from_the_vacuum_eV": {"r²SCAN+rVV10": {"highest_filled": -5.69, "lowest_empty": -1.4}, "HSE06-D3(BJ)": {"highest_filled": -6.39, "lowest_empty": -1.07}}}}, "precursor_on_the_clean_surfaces": {"NH-covered TiN": {"cell": "0.93 nm², 120 atoms before the gas, 3×3 k-points and 540 eV", "doubts": ["Some of these results are doubtful; see the notes after them."], "whole_molecule": {"held_by": "its charge, as an ion, with 2 hydrogen bonds between its O and the face's H and 1 hydrogen bond between its Cl and the face's H", "shortest_distances_Å": {"its O to the face's H": 2.18, "its Cl to the face's H": 2.59}, "bader_charge_of_the_bound_molecule_e": -0.63, "binding_energy_eV": {"r²SCAN+rVV10": -1.15, "rev-vdW-DF2": -0.91, "optB88-vdW": -1.08, "spread": "0.24 eV (21%)"}, "vibrations": "calculated", "desorption": {"log10_prefactor_per_second_at_400_C": 15.8, "log10_rate_constant_per_second": {"r²SCAN+rVV10": [6.0, 8.2, 9.5], "rev-vdW-DF2": [8.3, 10.0, 11.0], "optB88-vdW": [6.7, 8.7, 10.0], "spread": [2.3, 1.8, 1.5]}}}, "fastest_reaction_by_r²SCAN+rVV10_at_400_C": {"equation": "N–H* + MoO₂Cl₂ → N–MoO₂Cl* + HCl", "sort": "exchange of its Cl with the face's N–H", "lengths_at_its_top_Å": {"N–H, parting": 1.52, "H–Cl, forming": 1.52, "Mo–N, forming": 1.97}, "reaction_energy_with_the_by_product_in_the_gas_eV": {"r²SCAN+rVV10": -0.97, "rev-vdW-DF2": -0.87, "optB88-vdW": -0.95, "spread": "0.10 eV (10%)"}, "desorption_barrier_of_the_by_product_eV": {"r²SCAN+rVV10": 0.25, "rev-vdW-DF2": 0.21, "optB88-vdW": 0.26, "spread": "0.05 eV (20%)"}, "vibrations": "calculated", "log10_prefactor_per_second_at_400_C": 11.4}, "other_reactions": [{"equation": "N–H* + MoO₂Cl₂ → N–MoOCl₂(OH)*", "doubts": ["Some of these results are doubtful; see the notes after them."], "r²SCAN+rVV10": {"reaction_energy_eV": -1.49}, "notes_on_the_results": {"doubts": ["At 400 °C its product mostly falls back.", "Its reaction energy is that of a lower form of the product, to which no way was calculated."]}}], "notes_on_the_results": {"doubts": ["The bound molecule is an ion, with a Bader charge of -0.6 e and no bond to the face. Its periodic images repel it, so a lone one would bind more strongly."]}}, "HfO₂": {"cell": "1.19 nm², 105 atoms before the gas, 1×1 k-points and 540 eV", "doubts": ["Some of these results are doubtful; see the notes after them."], "whole_molecule": {"held_by": "2 bonds between its Mo and the face's O, 1 bond between its O and the face's Hf, 1 hydrogen bond between its Cl and the face's H and 1 hydrogen bond between its O and the face's H", "shortest_distances_Å": {"its Mo to the face's O": 2.07, "its O to the face's Hf": 2.21, "its Cl to the face's H": 2.14}, "its_most_stretched_bond": "Mo–Cl, by 9%", "bader_charge_of_the_bound_molecule_e": -0.22, "binding_energy_eV": {"r²SCAN+rVV10": -1.92, "rev-vdW-DF2": -1.5, "optB88-vdW": -1.7, "HSE06-D3(BJ)": -1.88, "ωB97M-V": -1.86, "spread": "0.42 eV (22%)"}, "vibrations": "calculated", "desorption": {"log10_prefactor_per_second_at_400_C": 18.1, "log10_rate_constant_per_second": {"r²SCAN+rVV10": [0.8, 4.7, 7.1], "rev-vdW-DF2": [4.8, 7.8, 9.7], "optB88-vdW": [3.0, 6.4, 8.5], "HSE06-D3(BJ)": [1.3, 5.0, 7.4], "ωB97M-V": [1.4, 5.1, 7.5], "spread": [4.0, 3.1, 2.6]}}}, "fastest_reaction_by_r²SCAN+rVV10_at_400_C": {"equation": "O–H* + MoO₂Cl₂ → O–MoO₂Cl* + HCl", "doubts": ["Some of these results are doubtful; see the notes after them."], "sort": "exchange of its Cl with the face's O–H", "lengths_at_its_top_Å": {"O–H, parting": 1.37, "H–Cl, forming": 1.44, "Mo–O, forming": 1.89}, "reaction_energy_with_the_by_product_in_the_gas_eV": {"r²SCAN+rVV10": -1.02, "rev-vdW-DF2": -0.77, "optB88-vdW": -0.89, "HSE06-D3(BJ)": -1.1, "ωB97M-V": -1.01, "spread": "0.33 eV (32%)"}, "the_same_with_the_product_settled_to_a_lower_form_which_the_rates_do_not_use_eV": {"r²SCAN+rVV10": -1.22, "rev-vdW-DF2": -0.93, "optB88-vdW": -1.05, "HSE06-D3(BJ)": -1.31, "ωB97M-V": -1.21, "spread": "0.38 eV (31%)"}, "desorption_barrier_of_the_by_product_eV": {"r²SCAN+rVV10": 0.36, "rev-vdW-DF2": 0.33, "optB88-vdW": 0.36, "HSE06-D3(BJ)": 0.38, "ωB97M-V": 0.28, "spread": "0.10 eV (28%)"}, "vibrations": "calculated", "log10_prefactor_per_second_at_400_C": 12.4, "notes_on_the_results": {"doubts": ["An approximate top stands in for its transition state, so its rate is rough.", "Its top is a saddle that a separate search of ours found, and wasn't converged again here."]}}, "other_reactions": [{"equation": "MoO₂Cl₂ → MoO₂Cl* + Cl*", "doubts": ["Some of these results are doubtful; see the notes after them."], "r²SCAN+rVV10": {"reaction_energy_eV": -1.87}, "notes_on_the_results": {"doubts": ["At 400 °C its product mostly falls back.", "One of its bonds parts where no saddle was located, so its saddle is that of another stage.", "Its saddle is very loose, or another motion's."]}}, {"equation": "O–H* + MoO₂Cl₂ → O–MoOCl₂(OH)*", "doubts": ["Some of these results are doubtful; see the notes after them."], "r²SCAN+rVV10": {"reaction_energy_eV": -1.96}, "notes_on_the_results": {"doubts": ["At 400 °C its product mostly falls back.", "Its reaction energy is that of a lower form of the product, to which no way was calculated."]}}], "notes_on_the_results": {"doubts": ["D3's coefficients for Mo switch near these structures, by a step of about 0.09 eV for each such atom, so HSE06-D3(BJ)'s values are less sure."]}}}, "co_reactant_on_the_clean_surface": {"NH-covered TiN": {"cell": "0.93 nm², 120 atoms before the gas, 3×3 k-points and 540 eV", "whole_molecule": {"held_by": "no bond or hydrogen bond, going by distances", "shortest_distances_Å": {"its H to the face's H": 2.31}, "bader_charge_of_the_bound_molecule_e": 0.0, "binding_energy_eV": {"r²SCAN+rVV10": -0.06, "rev-vdW-DF2": -0.06, "optB88-vdW": -0.07, "spread": "0.01 eV"}, "vibrations": "calculated", "desorption": {"log10_prefactor_per_second_at_400_C": 12.5, "log10_rate_constant_per_second": {"r²SCAN+rVV10": ["at once", 12.9, 12.8], "rev-vdW-DF2": [13.0, 12.9, 12.8], "optB88-vdW": [12.9, 12.8, 12.7], "spread": [null, 0.1, 0.1]}}}, "reactions": "None was found, of the sorts that are searched."}}, "co_reactant_on_what_the_precursor_leaves_at_250_C": {"HfO₂": {"the_fragment": "It's the product of O–H* + MoO₂Cl₂ → O–MoO₂Cl* + HCl. The fragment is taken as given. By r²SCAN+rVV10 at 250 °C and 10 Pa it forms at 10^4.2 s⁻¹ for each site. That first reaction has doubts of its own. An atom that is called the face's may be the fragment's.", "cell": "1.19 nm², 108 atoms before the gas, 1×1 k-points and 540 eV", "doubts": ["Some of these results are doubtful; see the notes after them."], "whole_molecule": {"held_by": "no bond or hydrogen bond, going by distances", "shortest_distances_Å": {"its H to the face's Hf": 3.26}, "bader_charge_of_the_bound_molecule_e": 0.0, "binding_energy_eV": {"r²SCAN+rVV10": -0.11, "rev-vdW-DF2": -0.09, "optB88-vdW": -0.12, "HSE06-D3(BJ)": -0.13, "ωB97M-V": -0.13, "spread": "0.04 eV (36%)"}, "vibrations": "calculated", "desorption": {"log10_prefactor_per_second_at_400_C": 12.9, "log10_rate_constant_per_second": {"r²SCAN+rVV10": [12.9, 12.9, 12.9], "rev-vdW-DF2": ["at once", 13.1, 13.0], "optB88-vdW": [12.8, 12.9, 12.8], "HSE06-D3(BJ)": [12.7, 12.8, 12.8], "ωB97M-V": [12.7, 12.8, 12.8], "spread": [null, 0.3, 0.2]}}}, "fastest_reaction_by_r²SCAN+rVV10_at_400_C": {"equation": "MoO₂Cl* + H₂ → MoHO₂* + HCl", "sort": "transfer of its hydrogen to the fragment's Cl", "lengths_at_its_top_Å": {"H–H, parting": 0.98, "H–Cl, forming": 1.57, "Mo–H, forming": 1.86}, "barrier_eV": {"r²SCAN+rVV10": 1.25, "rev-vdW-DF2": 1.19, "optB88-vdW": 1.25, "HSE06-D3(BJ)": 1.26, "ωB97M-V": 1.45, "spread": "0.26 eV (21%)"}, "top_eV": {"r²SCAN+rVV10": 1.14, "rev-vdW-DF2": 1.1, "optB88-vdW": 1.13, "HSE06-D3(BJ)": 1.13, "ωB97M-V": 1.32, "spread": "0.22 eV (19%)"}, "reaction_energy_with_the_by_product_in_the_gas_eV": {"r²SCAN+rVV10": 1.45, "rev-vdW-DF2": 1.33, "optB88-vdW": 1.4, "HSE06-D3(BJ)": 1.32, "ωB97M-V": 1.21, "spread": "0.24 eV (17%)"}, "desorption_barrier_of_the_by_product_eV": {"r²SCAN+rVV10": 0.41, "rev-vdW-DF2": 0.37, "optB88-vdW": 0.4, "HSE06-D3(BJ)": 0.39, "ωB97M-V": 0.15, "spread": "0.26 eV (63%)"}, "vibrations": "calculated", "log10_prefactor_per_second_at_400_C": 10.5}, "log10_rate_of_the_fastest_reaction_per_site_per_second": {"r²SCAN+rVV10": [-7.9, -5.2, -3.6], "rev-vdW-DF2": [-7.3, -4.9, -3.4], "optB88-vdW": [-7.6, -5.1, -3.5], "HSE06-D3(BJ)": [-7.6, -5.1, -3.5], "ωB97M-V": [-9.5, -6.6, -4.7], "spread": [2.2, 1.7, 1.3]}, "other_reactions": [{"equation": "MoO₂Cl* + H₂ → MoHOCl(OH)*", "r²SCAN+rVV10": {"top_eV": 1.35, "reaction_energy_eV": 0.51}, "notes_on_the_results": {"doubts": ["At 400 °C its product mostly falls back."]}}], "notes_on_the_results": {"doubts": ["D3's coefficients for Mo switch near these structures, by a step of about 0.09 eV for each such atom, so HSE06-D3(BJ)'s values are less sure."]}}}, "comparison": {"about": "These are calculated steps on ideal slabs, and no forecast of whether or where a film grows, even where the methods agree. A rule that we built on such steps called 22 of 50 published cases of selective deposition rightly (44%), where always saying “no selectivity” gets 25. What follows comes from the same states as the rates above. The precursor's uptake is how often an empty site gains it for at least a second. Where the bound molecule stays that long, every collision is assumed to count, less any that a calculated saddle before that state turns back. Otherwise it's the collisions times the chance of its likeliest reaction that leaves its central atom there. It has a range where a product can fall back or carry that atom off, or where the whole molecule, if it ignored its neighbours, would fill most sites but leaves within a second, as the further step that uses that state up takes a second or no time. Where r²SCAN+rVV10 has a by-product leave within that second, its calculated exit is the further step, and gives no range.", "log10_of_the_precursor's_uptake_on_NH-covered TiN_over_that_on_HfO₂": {"r²SCAN+rVV10": ["-4.4 to -0.4", "-5.6 to -1.0", "-5.3 to -1.5"], "rev-vdW-DF2": ["-7.1 to -4.0", "-6.5 to -3.9", "-6.0 to -3.8"], "optB88-vdW": ["-6.3 to -2.3", "-5.9 to -2.6", "-5.6 to -2.8"], "spread": [3.6, 2.9, 2.3]}, "at_400_C": "By r²SCAN+rVV10, on NH-covered TiN the precursor is taken up by reacting (N–H* + MoO₂Cl₂ → N–MoO₂Cl* + HCl), at about 10^-1 s⁻¹, or at about 10^3 s⁻¹ if the product of another path (N–H* + MoO₂Cl₂ → N–MoOCl₂(OH)*), which can fall back, is used up at once. On HfO₂ the precursor is taken up by reacting (O–H* + MoO₂Cl₂ → O–MoO₂Cl* + HCl), at very roughly 10^4 s⁻¹. On HfO₂ the top is approximate, so the rate is rough. Its calculated uptake is at least tenfold faster on HfO₂ by all 3 methods."}}